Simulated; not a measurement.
{"formula": "Al8SbAs7", "space_group": "F-43m", "property": "thermal expansion", "method": {"name": "the quasi-harmonic approximation to first order (Grüneisen's relation), by finite displacements in r²SCAN", "program": "The DFT code for the forces and stresses, with our own scripts for the phonons and their sums", "known_error": "In our test of r²SCAN on 31 insulators without moments, mostly simple and all bonded in three dimensions, the mean coefficient near 300 K was typically 9% from the measured one, and nine in ten were within 20%."}, "notes": ["The phonons are frozen waves at 3 special wavevectors, in supercells of up to 64 atoms, with the crystal pulled and pushed by up to 0.8%.", "The modes and the stiffness are kept as at 0 K, so above 300 K a real crystal's coefficient usually rises further than these do.", "The full quasi-harmonic approximation, which lets the crystal soften as it swells and here, as a simplification, takes each frequency as a straight line in the strain, tends to overshoot in insulators.", "The listed modes are at the volume of 0 K, and their Grüneisen parameters are for pressure from all sides. A single mode's is less sure than a group's, above all at a low frequency.", "Left out are defects, melting and other changes of phase, and any anharmonicity beyond the modes' shift with strain.", "A mean coefficient is over the directions, and at one temperature unless a range is named. The bulk moduli are Reuss's bound. Those at 0 and 300 K are the static lattice's at those temperatures' volumes, so they have only the softening that comes from swelling. The modes are grouped by frequency, and their Grüneisen parameters are weighted by heat capacity. Those, the thermal pressures and any compliances are at the volume of 0 K with zero-point motion, and the mean coefficient is the thermal pressure over three times the modulus there.", "Wavevectors q are in the reciprocal axes of the conventional cell.", "The values leave out spin–orbit coupling.", "The remaining notes are on the crystal's structure and ground state.", "The gap in r²SCAN is typically 20 to 30% too narrow, by our tests.", "With spin–orbit coupling a gap in r²SCAN is usually too narrow, so it needn't be nearer the real one than the gap without."], "structure": {"cell": {"a": 11.485}, "sites": [["Al", "16e", 0.13, 0.13, 0.13], ["Al", "16e", 0.6246, 0.6246, 0.6246], ["Sb", "4a", 0, 0, 0], ["As", "4b", 0.5, 0.5, 0.5], ["As", "24g", 0.5004, 0.25, 0.25]], "relaxed_in": "r²SCAN", "starting_structure": "an ordered model of a disordered alloy, made by putting other elements into a structure from the Materials Project or the Crystallography Open Database and relaxing it with the learned potential PET-OMat"}, "values": {"mean_linear_expansion_at_300_K_1e-6_per_K": 4.7, "mean_linear_expansion_by_temperature_1e-6_per_K": {"100 K": 1.0, "200 K": 3.7, "300 K": 4.7, "400 K": 5.2, "500 K": 5.4, "700 K": 5.6, "1000 K": 5.7, "1300 K": 5.8}, "mean_linear_expansion_from_300_to_1000_K_1e-6_per_K": 5.5, "fully_quasi_harmonic_expansion_at_300_K_1e-6_per_K": 4.8, "mean_gruneisen_parameter_at_300_K": 0.65, "mean_frequency_by_third_of_the_modes_cm-1": {"lowest": 98, "middle": 250, "highest": 350}, "gruneisen_parameter_by_third_of_the_modes": {"lowest": -0.3, "middle": 1.2, "highest": 1.2}, "part_of_mean_expansion_by_third_of_the_modes_1e-6_per_K": {"lowest": -0.9, "middle": 2.9, "highest": 2.7}, "thermal_pressure_at_300_K_MPa_per_K": 1.0, "zero_point_swelling_percent_of_volume": 0.43, "volume_at_300_K_Å3_per_atom": 23.82, "density_at_300_K_g_per_cm3": 3.76, "static_bulk_modulus_GPa": 72, "bulk_modulus_at_0_K_GPa": 71, "bulk_modulus_at_300_K_GPa": 71, "heat_capacity_at_constant_pressure_at_300_K_J_per_K_mol_atoms": 22.2, "specific_heat_at_300_K_J_per_g_K": 0.411, "calculated_wavevectors": [{"at": "q = (1/2, 0, 0)", "percent_of_zone": 25.0, "modes_as_cm-1_and_gruneisen_parameter": [[51, 0.1], [51, 0.1], [76, 1.1], [77, -0.9], [77, -0.9], [84, -0.9], [84, -0.8], [92, -0.2], [99, -0.5], [99, -0.5], [101, -0.7], [101, -0.7], [103, -0.2], [117, -0.6], [117, -0.6], [119, -0.5], [121, -0.6], [190, 0.82], [190, 0.82], [190, 0.86], [193, 1.07], [198, 0.95], [200, 1.15], [200, 1.15], [314, 1.7], [314, 1.71], [314, 1.71], [320, 1.64], [320, 1.65], [320, 1.65], [330, 1.48], [331, 1.43], [331, 1.43], [332, 1.54], [338, 1.44], [339, 1.41], [339, 1.41], [340, 1.32], [345, 1.15], [345, 1.15], [353, 1.15], [357, 1.15], [357, 1.15], [357, 1.09], [360, 1.11], [366, 1.02], [386, 0.93], [387, 1.0]]}, {"at": "q = (1/2, 1/2, 0)", "percent_of_zone": 50.0, "modes_as_cm-1_and_gruneisen_parameter": [[53, -0.4], [72, 0.1], [76, -0.8], [82, -0.7], [89, -0.2], [91, -0.1], [98, -0.6], [99, -0.4], [103, -0.9], [105, 0.3], [110, -0.3], [111, -0.5], [115, 0.2], [117, -0.5], [123, -0.1], [127, -0.1], [141, -0.2], [172, 0.87], [173, 0.93], [183, 1.05], [188, 1.07], [191, 0.95], [194, 1.02], [196, 1.09], [313, 1.68], [315, 1.65], [316, 1.69], [318, 1.64], [319, 1.56], [322, 1.59], [324, 1.63], [329, 1.52], [332, 1.5], [332, 1.44], [335, 1.46], [338, 1.38], [340, 1.41], [340, 1.43], [343, 1.2], [343, 1.17], [348, 1.21], [348, 1.09], [355, 1.16], [362, 1.1], [364, 1.11], [366, 1.06], [370, 0.93], [378, 1.04]]}, {"at": "W", "percent_of_zone": 25.0, "modes_as_cm-1_and_gruneisen_parameter": [[79, -0.4], [81, -0.4], [88, -0.3], [89, -0.3], [98, -0.2], [98, 0.0], [101, -0.2], [105, 0.0], [110, -0.3], [111, -0.5], [111, -0.3], [113, -0.3], [123, -0.1], [138, -0.1], [143, -0.2], [144, -0.1], [151, 1.0], [151, 0.9], [155, 0.9], [158, 1.0], [185, 1.05], [186, 1.07], [188, 1.16], [188, 1.13], [314, 1.63], [315, 1.54], [316, 1.64], [316, 1.63], [321, 1.55], [323, 1.54], [323, 1.51], [325, 1.54], [328, 1.57], [331, 1.51], [336, 1.42], [337, 1.41], [338, 1.48], [340, 1.27], [340, 1.25], [341, 1.25], [341, 1.36], [344, 1.07], [345, 1.3], [346, 1.22], [368, 1.1], [368, 1.01], [371, 1.08], [372, 0.97]]}]}, "ground_state": {"method": "r²SCAN", "program": "dft", "energy_above_hull_meV_per_atom": 20, "magnetic_order": "none"}, "notes_on_the_results": {"notes": ["As a check, a set that samples the zone more coarsely (2 special wavevectors, in supercells of up to 32 atoms) gives a mean coefficient of 4.7 × 10⁻⁶/K and a mean Grüneisen parameter of 0.65. Both sets were chosen by the learned potentials PET-OMAD and PET-MAD, which give 3.1 and 5.0 × 10⁻⁶/K for the mean coefficient, on structures that the potentials relaxed and DFT didn't.", "In the coarser set of wavevectors, the Grüneisen parameters of the groups of modes differ by up to 0.09, and their mean frequencies by up to 5%.", "Modes with a negative Grüneisen parameter cancel 18% of what the rest adds to the mean coefficient. In the coarser set that share is 20%.", "In DFT the crystal has no imaginary mode at the wavevectors that were calculated for these numbers, near the volume that zero-point motion gives it. It is stable throughout the zone in the learned potentials PET-OMAD, PET-MAD and PET-OMat, on structures that the potentials relaxed and DFT didn't.", "A separate calculation of its harmonic spectrum, by frozen waves, found no imaginary mode at its own wavevectors."]}, "run_times": {"this_property": ["The learned potential PET-OMAD, relaxation, and quasi-harmonic phonons in supercells (16-atom unit cell): 58 s on 4 vCPUs (AMD EPYC).", "The learned potential PET-MAD, relaxation, and quasi-harmonic phonons in supercells (16-atom unit cell): 64 s on 4 vCPUs (AMD EPYC).", "The learned potential PET-OMat, relaxation, and quasi-harmonic phonons in supercells (16-atom unit cell): 51 s on 4 vCPUs (AMD EPYC).", "r²SCAN single point, 12 runs (16 atoms, 4×4×4 k-mesh): 14 to 22 s each on 4 vCPUs (AMD EPYC), summing to 3.5 min.", "r²SCAN single point, 98 runs: from 17 s (32 atoms, 32 k-points) to 96 s (64 atoms, 3×3×3 k-mesh) on 16 vCPUs (AMD EPYC), summing to 65 min.", "Together these used 18 vCPU-hours."]}}